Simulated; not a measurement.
{"formula": "WMoS4", "space_group": "P-3m1", "property": "point defect", "of": {"defect": "Nb on W's site"}, "method": {"name": "r²SCAN+rVV10 supercell at one k-point, searched from several starting structures in PBEsol, corrected for its size, and set against HSE06's band edges", "program": "VASP 6.6.1, with our DFT code for the band edges and the permittivity, and pydefect 0.10.1 for the correction", "known_error": "Twenty-four acceptors' levels were 0.26 eV from measured ones on average, and mostly too deep; formation energies were 0.5 eV off for Schottky and Frenkel pairs, nearly all in halides, and a like calculation of neutral oxygen vacancies was 0.8 eV off."}, "notes": ["Charges from +1 to −1 were calculated, in a supercell of 108 atoms whose images lie 9.5 Å apart. There, at one mean-value k-point, away from Γ, VASP relaxed eight defect structures with PBEsol, and then, with r²SCAN+rVV10, the best at each charge that the defect held. A relaxation stops, often at its first step in the second functional, once it is predicted to gain under 4 meV more in the first or 8 meV in the second, and that gain is counted. One that runs out of steps may have up to 50 meV left. The size correction (after Kumagai and Oba) uses a static permittivity of 5.6 to 14.0 by axis.", "Where Nb has a partly filled d or f shell, its levels are less sure, since r²SCAN misplaces such a shell.", "Only the nearest neighbours are listed, so longer bonds may be left out."], "caution": "Some of these results are doubtful; see the notes after them.", "values": {"host_band_gap_eV": 1.35, "stable_charges": [0, -1], "transition_levels": [{"charges": "0/-1", "above_valence_band_eV": 0.1, "below_conduction_band_eV": 1.25, "kind": "shallow acceptor"}], "formation_energy_with_fermi_level_at_valence_band_top_eV": {"0": 0.33, "-1": 0.42}, "formation_energy_with_fermi_level_in_mid_gap_eV": -0.25, "growth_for_these_energies": {"favours_the_defect": "most", "chemical_potentials_from_elements_at_0_K_eV": {"Nb": -3.24, "W": -2.31}, "in_equilibrium_with": ["solid MoS₂ from the Materials Project", "solid NbS₂ from the Materials Project"]}}, "structure": {"cell": {"a": 3.172, "c": 24.925}, "sites": [["W", "2d", "1/3", "2/3", 0.1253], ["Mo", "2d", "1/3", "2/3", 0.6247], ["S", "2d", "1/3", "2/3", 0.3128], ["S", "2d", "1/3", "2/3", 0.4377], ["S", "2d", "1/3", "2/3", 0.8121], ["S", "2d", "1/3", "2/3", 0.9374]], "relaxed_in": "r²SCAN+rVV10", "starting_structure": "a calculated one from the Alexandria database"}, "ground_state": {"method": "r²SCAN+rVV10", "program": "our DFT code", "energy_above_hull_meV_per_atom": 0, "magnetic_order": "none"}, "notes_on_the_results": {"notes": ["Aligned by the mean electrostatic potential, HSE06's valence-band top lies 0.25 eV below r²SCAN+rVV10's, and its conduction-band bottom 0.09 eV above r²SCAN+rVV10's, whose gap is 1.01 eV with the supercell's settings. These values leave out spin–orbit coupling, which narrows the ground state's gap by 0.02 eV. Unless it is said below, a deep level stays put while those edges move, so its depth changes by that edge's shift.", "The level (0/−1) is shallow: no deeper state of its hole was found by a search that began in PBEsol, and a hydrogen-like model with a calculated band mass of 0.76 free-electron masses binds it by roughly 0.097 eV.", "At a charge of −1, it has 6 S at 2.45 Å, where W had 6 S at 2.41 Å.", "With the Fermi level at the valence-band top, the formation energy is 0.42 eV at a charge of +1. By these runs that charge is never stable, and in a larger cell the defect may not keep it.", "With the Fermi level less than 0.92 eV below the conduction-band bottom its energy is below zero, so it would form until it had pushed the Fermi level back.", "The remaining notes are on the crystal's structure and ground state.", "The crystal's relaxation moved far from the starting structure.", "At its size, the gap in r²SCAN+rVV10 is typically 20 to 40% too narrow, by our tests, and can be under half the real one."]}, "run_times": {"this_property": ["Our DFT code, r²SCAN single point, 2 runs (12 atoms): 4 s (49 k-points) and 21 s (225 k-points) on 4 vCPUs.", "Our DFT code, r²SCAN single point with band energies (12 atoms, 144 k-points, bands at 122 k-points): 8 s on 16 vCPUs (AMD EPYC).", "Our DFT code, r²SCAN single point with band energies, 3 runs (12 atoms, 144 k-points): from 6 s (bands at 21 k-points) to 20 s (bands at 17 k-points) on 4 vCPUs, summing to 34 s.", "Our DFT code, HSE06 single point with band energies (12 atoms, 144 k-points, bands at 1 k-point): 1.9 min on 16 vCPUs (AMD EPYC).", "Our DFT code, HSE06 single point (12 atoms, 144 k-points): 61 s on 16 vCPUs (AMD EPYC).", "Our DFT code, r²SCAN DFPT Γ-point phonons, permittivity and Born charges with their ground state (12 atoms, 144 k-points, further k-points of its own for the field's response): 44 s on 16 vCPUs (AMD EPYC).", "pydefect, finite-size charge corrections, 8 runs: 2 to 3 s each on 4 vCPUs (Intel Xeon), summing to 19 s.", "Its runs, timed or not, include those on the perfect crystal, and any on an element, but not those behind its hull of competing phases."]}}